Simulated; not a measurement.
{"formula": "C28H40N2", "space_group": "P-1", "property": "effective masses", "method": {"name": "r²SCAN+rVV10 without spin–orbit coupling or phonons, as the bare bands' conductivity masses, averaged over each edge's carriers at 300 K", "program": "The DFT code and BoltzTraP2 26.3.1"}, "notes": ["A carrier's mass is the harmonic mean over directions.", "The distance to the next band is the least at one k-point, among the states within 0.1 eV of the edge.", "A density-of-states mass gives the effective density of states at 300 K, and can lie under the conductivity mass where a band isn't parabolic.", "Values are capped at 50 mₑ. A heavier mass is only rough, and the interpolation's noise can make it far too light.", "The remaining notes are on the crystal's structure and ground state.", "In a crystal of molecules, the gap in r²SCAN+rVV10 was typically 35 to 45% narrower than by G₀W₀ in our tests."], "values": {"electron_mass_mₑ": 43, "electron_masses_by_direction_mₑ": {"along a": 16, "at 9° from [111]": "over 50", "at 3° from [01−1]": "over 50"}, "electron_density_of_states_mass_mₑ": 13, "effective_density_of_conduction_states_at_300_K_per_cm3": 1.2e+21, "conduction_bottom_at": "Γ", "distance_to_the_next_conduction_band_eV": 1.47, "hole_mass_mₑ": 11, "hole_masses_by_direction_mₑ": {"at 15° from a": 7.3, "at 15° from [01−1]": 13, "at 8° from [111]": 17}, "hole_density_of_states_mass_mₑ": 6.0, "effective_density_of_valence_states_at_300_K_per_cm3": 3.7e+20, "valence_top_at": "Γ", "distance_to_the_next_valence_band_eV": 0.02}, "structure": {"cell": {"a": 5.645, "b": 10.273, "c": 11.191, "alpha": 108.27, "beta": 98.99, "gamma": 100.95}, "sites": [["C", "2i", 0.0178, 0.4338, 0.4545], ["C", "2i", 0.0322, 0.2221, 0.8753], ["C", "2i", 0.0425, 0.08, 0.7812], ["C", "2i", 0.0501, 0.8007, 0.0067], ["C", "2i", 0.0576, 0.8131, 0.6145], ["C", "2i", 0.12, 0.1203, 0.4227], ["C", "2i", 0.1236, 0.9881, 0.3385], ["C", "2i", 0.1573, 0.4472, 0.3538], ["C", "2i", 0.1522, 0.7138, 0.1874], ["C", "2i", 0.2194, 0.0112, 0.8146], ["C", "2i", 0.2317, 0.8799, 0.7339], ["C", "2i", 0.2873, 0.3287, 0.9219], ["C", "2i", 0.3109, 0.1893, 0.5481], ["C", "2i", 0.425, 0.8097, 0.7728], ["H", "2i", 0.0619, 0.7002, 0.9388], ["H", "2i", 0.0791, 0.1571, 0.0445], ["H", "2i", 0.0668, 0.4977, 0.294], ["H", "2i", 0.1092, 0.7025, 0.2761], ["H", "2i", 0.1459, 0.609, 0.1203], ["H", "2i", 0.1695, 0.3439, 0.2932], ["H", "2i", 0.2324, 0.8754, 0.0359], ["H", "2i", 0.2539, 0.272, 0.6169], ["H", "2i", 0.263, 0.939, 0.3702], ["H", "2i", 0.2764, 0.4281, 0.9916], ["H", "2i", 0.3501, 0.3518, 0.8416], ["H", "2i", 0.3432, 0.517, 0.3995], ["H", "2i", 0.3419, 0.7788, 0.2115], ["H", "2i", 0.3526, 0.0604, 0.9072], ["H", "2i", 0.3407, 0.1107, 0.5918], ["H", "2i", 0.3439, 0.7122, 0.788], ["H", "2i", 0.4288, 0.2906, 0.9696], ["H", "2i", 0.4898, 0.2373, 0.5334], ["H", "2i", 0.4436, 0.1193, 0.1378], ["H", "2i", 0.4706, 0.2189, 0.3017], ["N", "2i", 0.0733, 0.6821, 0.5301]], "relaxed_in": "r²SCAN+rVV10", "starting_structure": "a measured one from the Crystallography Open Database"}, "ground_state": {"method": "r²SCAN+rVV10", "program": "dft", "energy_above_hull_meV_per_atom": 99, "magnetic_order": "none"}, "notes_on_the_results": {"notes": ["Electrons, whose edge lies at Γ: 15.5 mₑ along a, 200 at 9° from [111] and 2300 at 3° from [01−1], with a harmonic mean of 42.9. Their density-of-states mass, with all bands and valleys, is 13.4 mₑ. At the edge's own wavevector, the next band lies 1.74 eV higher. Among the states within 0.1 eV of the edge, that vertical distance falls to about 1.47 eV.", "The remaining notes are on the crystal's structure and ground state.", "Its volume ends 8% smaller than in the measured structure from which it began. The calculation leaves out thermal and zero-point expansion."], "on_the_method": {"known_error": "We have no test on crystals of molecules or on bands as narrow as its electrons' and holes', whose masses depend strongly on the functional, and whose real carriers often hop as small polarons."}}, "run_times": {"this_property": ["r²SCAN+rVV10 single point with band energies, 4 runs (70 atoms, 16 k-points): from 18 s (bands at 58 k-points) to 47 s (bands at 320 k-points) on 16 vCPUs, summing to 1.9 min.", "BoltzTraP2, band interpolation and Boltzmann transport (70 atoms, 3 bands, 101 irreducible k-points): 2 s on 4 vCPUs (Intel Xeon).", "Together these used 31 vCPU-minutes."]}}